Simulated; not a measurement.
{"title": "Dissociative adsorption, on bare Mo(110): Ti(NMe₂)₄ dissociates at its bond to NMe₂", "sort": "dissociative adsorption", "process": "Steps of this sort occur in chemical vapour and atomic layer deposition. These molecules and this surface are one of many combinations that were calculated for comparison, and need not be a working process.", "equation": "Ti(NMe₂)₄ → Ti(NMe₂)₃* + NMe₂*", "notation": "A star marks what is bound to the surface. NMe₂ is dimethylamido.", "surface": "bare Mo(110)", "molecules": ["Ti(NMe₂)₄, tetrakis(dimethylamido)titanium (TDMAT)"], "series": [{"series": "on several surfaces: Ti(NMe₂)₄ dissociates at its bond to NMe₂", "what_changes": "the surface", "here": "bare Mo(110)"}, {"series": "on bare Mo(110): M(NMe₂)₄ dissociates at its bond to NMe₂", "what_changes": "the central atom M", "here": "Ti"}, {"series": "on bare Mo(110): TiL₄ dissociates at its bond to L", "what_changes": "the ligand L", "here": "NMe₂"}, {"series": "on bare Mo(110): Ti(NMe₂)₄ loses one NMe₂ after another, the first as it arrives from the gas", "what_changes": "the number of ligands already lost", "here": 0}], "method": {"slab": "The slab was cut from the bulk crystal, with 4 atomic layers. The lowest 2 are held at the bulk's places. The cell has r²SCAN+rVV10's own lattice constants. For this record DFT relaxed all but the 32 held atoms of the slab's 64 (Mo₆₄), in a periodic cell of 10.89 by 10.89 Å at 109° (1.12 nm²) that is 25 Å high.", "dft": "Plane-wave PAW DFT in our DFT code, with a cutoff of 510 eV (around which the plane waves fade out), a 3×3 mesh of k-points centred on Γ, Gaussian smearing of 0.2 eV and a dipole correction. Each gas is one molecule in a box, at the same cutoff. Structures were converged on r²SCAN+rVV10's own forces, to 0.03 eV/Å unless a doubt says otherwise, by our optimiser, in which a learned potential only chooses the next point. Each energy is then a single point with a search for lower electronic states, magnetic ones included. The values in rev-vdW-DF2 and RPBE are such single points on r²SCAN+rVV10's structures, and not those methods' own minima or saddles. RPBE has no dispersion term, so can put a state that dispersion binds, as it does a large adsorbed molecule, far too high.", "search": "Paths were searched with the potential PET-MAD (PET-MAD-S 1.6, learned from r²SCAN without spin), with D3(BJ) added. From 6 choices of reacting atoms it relaxed 224 poses with the bonds half made, tried to climb from 34 of them to saddles, and drove the bonds from 20 other starts, and found 20 paths, repeats included. The choices were of these sorts: over one Mo atom; with the molecule's Ti brought to a Mo atom bonded to ten Mo, and its N to a Mo atom bonded to ten Mo; with only the ligand brought to a Mo atom bonded to ten Mo. A second learned potential made 192 further searches for saddles and relaxed 200 poses of the adsorbed gas. The path that is given began as the second potential's proposal. 10 of the lowest paths were then tried in DFT. The record gives one that runs downhill from the gas if there is one, and otherwise the lowest, preferring those without side reactions. Each saddle has a negative curvature in DFT, and was followed down on both sides. A lower path, or another reaction altogether, may exist. Any barrier between the gas and the path's start wasn't searched for in DFT.", "zero_point_terms": "They are harmonic, from the vibrations of 14 atoms at and around the reacting bonds, with all the others held. Each is for r²SCAN+rVV10's own states, and needn't suit a method whose value is between others. None is given for a value whose free molecule isn't wholly among those atoms.", "warnings": "The optimiser's points go through the program's interface for dynamics, which can warn of a trajectory's energy whenever the search jumps to an unrelated structure. A real change of electronic state at a given structure shows against its single point, and is then listed as a doubt."}, "known_errors": ["This sort of step missed our check against measurements. Against 10 barriers from the gas to the dissociation of H₂, CH₄ and NH₃ on elemental metals, derived from experiments, r²SCAN+rVV10 was off by 0.34 eV on average (55% of their mean size), and too low in 9. Of 24 differences over 0.3 eV between those cases, r²SCAN+rVV10 had the right sign in 24, and was off by 0.26 eV (35%) on average. Most of the references are for a rigid face, where ours relaxes. That of H₂ on Ru is on the way in from the gas, where ours is a later saddle. No precursor was checked.", "In 97 random steps of this kind, searched with one potential, a second search with twice the tries found a path more than 0.1 eV lower, or one with no barrier, in 16, where barriers averaged 0.9 eV. Three slower ones hadn't ended, and neither search can find a mechanism that wasn't among its routes.", "On our structures, mostly of non-metals, VASP's single points repeated 133 of r²SCAN+rVV10's barriers to 0.008 eV on average (1% of their mean size), and 159 reaction energies to 0.012 eV (1%). A finer k-mesh moved such values by under 0.01 eV on average (under 1%), and by 0.17 eV at most.", "Energies are electronic ones, extrapolated to no smearing, with no zero-point, thermal or entropy terms and no spin–orbit coupling. They hold for this slab and coverage, and the slab's size wasn't varied for this case."], "reacting_bonds": {"site_and_mechanism": "with only the ligand brought to a Mo atom bonded to ten Mo", "bonds_to_break": ["Ti65–N76"], "pairs_that_the_search_drew_together": ["N76–Mo52"]}, "outcome": "One saddle was found on the path.", "values": [{"quantity": "barrier", "definition": "The energy of the saddle less that of the adsorbed complex. The path itself starts 0.08 eV above the latter, and no barrier between those two was calculated.", "eV": {"r²SCAN+rVV10": 0.49, "rev-vdW-DF2": 0.47, "RPBE": 0.46}, "agreement": "The slab's 2 methods with dispersion span 0.02 eV, or 4% of r²SCAN+rVV10's value.", "zero_point_term_to_add_eV": {"r²SCAN+rVV10": -0.04}}, {"quantity": "saddle's energy from the gas", "definition": "The energy of the saddle less that of the reactants apart. It's negative where the saddle lies below the gas's level.", "eV": {"r²SCAN+rVV10": -3.04, "rev-vdW-DF2": -2.63, "RPBE": 0.5}, "agreement": "The slab's 2 methods with dispersion agree on the sign, and span 0.41 eV, or 13% of r²SCAN+rVV10's value. RPBE, without dispersion, has the opposite sign to r²SCAN+rVV10."}, {"quantity": "reverse barrier", "definition": "The energy of the saddle less that of the path's end.", "eV": {"r²SCAN+rVV10": 0.1, "rev-vdW-DF2": 0.11, "RPBE": 0.13}, "agreement": "The slab's 2 methods with dispersion span 0.01 eV.", "zero_point_term_to_add_eV": {"r²SCAN+rVV10": -0.02}}, {"quantity": "largest rise", "definition": "Each method's own largest rise from one state to a later one, between the reactants and the products, among the states that it calculated. In r²SCAN+rVV10 it's from the adsorbed complex to the saddle.", "eV": {"r²SCAN+rVV10": 0.49, "rev-vdW-DF2": 0.47, "RPBE": 0.5}, "agreement": "The slab's 2 methods with dispersion span 0.02 eV, or 4% of r²SCAN+rVV10's value.", "zero_point_term_to_add_eV": {"r²SCAN+rVV10": -0.04}}, {"quantity": "adsorption energy", "definition": "The energy of the adsorbed complex less that of the reactants apart. It's negative where the gas binds, before it reacts. Only places near the reacting sites were searched.", "eV": {"r²SCAN+rVV10": -3.53, "rev-vdW-DF2": -3.1, "RPBE": 0.04}, "agreement": "The slab's 2 methods with dispersion agree on the sign, and span 0.43 eV, or 12% of r²SCAN+rVV10's value. RPBE, without dispersion, has the opposite sign to r²SCAN+rVV10."}, {"quantity": "reaction energy", "definition": "The energy of the path's end less that of the reactants apart. It's negative where the step releases energy. The product is the minimum in which this path ends, and may not be the lowest.", "eV": {"r²SCAN+rVV10": -3.14, "rev-vdW-DF2": -2.73, "RPBE": 0.37}, "agreement": "The slab's 2 methods with dispersion agree on the sign, and span 0.41 eV, or 13% of r²SCAN+rVV10's value. RPBE, without dispersion, has the opposite sign to r²SCAN+rVV10."}, {"quantity": "reaction energy to the lowest product found", "definition": "The same equation's energy, to the lowest product of a separate search over sites and conformers, which a learned potential proposed and DFT relaxed. No path to that product was calculated. This case's series take this value. Its route or site, before it relaxed: with only the ligand brought to a Mo atom bonded to ten Mo. In it Ti65 is bonded to N94, N76, N85, C93, Mo57, Mo58 and Mo62; N67 is bonded to C66, C68, Mo52 and Mo49.", "eV": {"r²SCAN+rVV10": -3.91, "rev-vdW-DF2": -3.49, "RPBE": -0.47}, "agreement": "The slab's 2 methods with dispersion agree on the sign, and span 0.42 eV, or 11% of r²SCAN+rVV10's value. RPBE, without dispersion, has the same sign as r²SCAN+rVV10."}], "rate_constants": {"about": "log₁₀ of rates in s⁻¹ over one saddle at one site, by harmonic transition-state theory. Each takes its method's energies, and r²SCAN+rVV10's quantum vibrations of the atoms that the zero-point terms cover, with those under 50 cm⁻¹ raised to that. The spread is that of the methods with dispersion. It isn't the whole error, since tunnelling, other paths, anharmonic motion and the other atoms' entropy are left out. None is given where a barrier is too low for the theory, or from a molecule that the method binds by under 3kT. They haven't been checked against measurements, and aren't rates of growth or etching.", "tables": [{"of": "From the adsorbed complex over the saddle. The molecule can desorb instead, so this doesn't rank gases by how readily they react.", "rates": [{"celsius": 100, "log10_per_second": {"r²SCAN+rVV10": 6.2, "rev-vdW-DF2": 6.4, "RPBE": null}, "spread_in_decades": 0.2}, {"celsius": 200, "log10_per_second": {"r²SCAN+rVV10": 7.5, "rev-vdW-DF2": 7.7, "RPBE": null}, "spread_in_decades": 0.2}, {"celsius": 300, "log10_per_second": {"r²SCAN+rVV10": 8.3, "rev-vdW-DF2": 8.5, "RPBE": null}, "spread_in_decades": 0.2}, {"celsius": 400, "log10_per_second": {"r²SCAN+rVV10": 8.9, "rev-vdW-DF2": 9.1, "RPBE": null}, "spread_in_decades": 0.2}]}, {"of": "Backwards from the path's end over the saddle.", "rates": [{"celsius": 100, "log10_per_second": {"r²SCAN+rVV10": 11.5, "rev-vdW-DF2": 11.4, "RPBE": 11.1}, "spread_in_decades": 0.1}, {"celsius": 200, "log10_per_second": {"r²SCAN+rVV10": 11.8, "rev-vdW-DF2": 11.7, "RPBE": 11.4}, "spread_in_decades": 0.1}, {"celsius": 300, "log10_per_second": {"r²SCAN+rVV10": 12.0, "rev-vdW-DF2": 11.9, "RPBE": 11.7}, "spread_in_decades": 0.1}, {"celsius": 400, "log10_per_second": {"r²SCAN+rVV10": 12.1, "rev-vdW-DF2": 12.0, "RPBE": 11.8}, "spread_in_decades": 0.1}]}]}, "states": {"about": "All of these are r²SCAN+rVV10's, unless a key names another method. An atom's number is its place in the cell, and a bonded neighbour is any atom within about 1.3 times the sum of the covalent radii, which at a saddle can be a mere contact. Energies count from the surface before the step, with any arriving gas far away. An imaginary wavenumber is from DFT's curvature along a direction that the optimiser's model gave, so its size is a lower limit. Where a molecule has no bound empty level, its LUMO is a state of its box. A d band's centre is taken from 10 eV below the Fermi level to 5 eV above. The dipole is the whole cell's, and is positive where its positive end is on top.", "in_order": [{"state": "the surface before the step", "is": "a minimum", "bonded_neighbours_Å": {"Mo52": "10 Mo at 2.65 to 3.14"}, "bader_charges_e": {"Mo52": -0.07}, "work_function_eV": 4.74, "d_band_centres_from_the_fermi_level_eV": {"Mo52": -0.34}, "dipole_e_Å": 0.08}, {"state": "the arriving gas", "is": "a molecule of TiC₈H₂₄N₄", "lengths_Å": {"Ti65–N76": 1.91}, "bonded_neighbours_Å": {"Ti65": "N76 1.91, N94 1.91, N85 1.91, N67 1.91", "N76": "C75 1.44, C77 1.45, Ti65 1.91"}, "bader_charges_e": {"Ti65": 2.07, "N76": -1.22}, "homo_lumo_gap_eV": {"r²SCAN+rVV10": 3.47}}, {"state": "the adsorbed complex", "is": "a minimum off the path, the lowest that was found with the gas whole, which may lie at another site", "energy_eV": -3.53, "lengths_Å": {"Ti65–N76": 1.96, "Ti65–Mo52": 2.85, "N85–Mo52": 2.23}, "bonded_neighbours_Å": {"Mo52": "N85 2.23, 10 Mo at 2.68 to 3.19, Ti65 2.85", "Ti65": "N76 1.96, N67 2.07, N94 2.07, N85 2.12, Mo52 2.85, Mo49 2.99, Mo64 2.99", "N76": "C75 1.44, C77 1.45, Ti65 1.96", "N85": "C84 1.46, C86 1.46, Ti65 2.12, Mo52 2.23"}, "bader_charges_e": {"Mo52": 0.11, "Ti65": 1.85, "N76": -1.18, "N85": -1.2, "sum over the atoms from the gas": -0.58}, "work_function_eV": 3.09, "dipole_e_Å": 1.07, "other_bonds_since_the_reactants": "Mo49–Ti65, Mo49–N94, Mo52–Ti65, Mo52–N85, Mo64–Ti65 and Mo64–N67 formed"}, {"state": "the path's start", "is": "a minimum", "energy_eV": -3.45, "lengths_Å": {"Ti65–N76": 2.05, "N76–Mo52": 2.24}, "other_bonds_since_the_reactants": "Mo52–Ti65, Mo53–Ti65, Mo53–N94, Mo55–H69, Mo56–Ti65 and Mo56–N67 formed"}, {"state": "the saddle", "is": "a saddle", "energy_eV": -3.04, "lengths_Å": {"Ti65–N76": 2.61, "N76–Mo52": 2.32}, "imaginary_wavenumber_per_cm": 70, "bonded_neighbours_Å": {"Mo52": "N76 2.32, 10 Mo at 2.65 to 3.17, Ti65 2.74", "Ti65": "N85 1.99, N94 2.09, N67 2.12, N76 2.61, Mo52 2.74, Mo56 2.89, Mo53 2.98", "N76": "C75 1.48, C77 1.48, Mo64 2.32, Mo52 2.32, Ti65 2.61"}, "bader_charges_e": {"Mo52": 0.02, "Ti65": 1.73, "N76": -1.2, "sum over the atoms from the gas": -0.71}, "work_function_eV": 3.08, "dipole_e_Å": 1.08, "other_bonds_since_the_reactants": "Mo52–Ti65, Mo53–Ti65, Mo53–N94, Mo56–Ti65, Mo56–N67 and Mo64–N76 formed"}, {"state": "the path's end", "is": "a minimum", "energy_eV": -3.14, "lengths_Å": {"Ti65–N76": 3.34, "N76–Mo52": 2.36}, "bonded_neighbours_Å": {"Mo52": "N76 2.36, 10 Mo at 2.71 to 3.21, Ti65 2.86", "Ti65": "N85 1.96, N94 2.05, N67 2.06, Mo56 2.80, Mo52 2.86, Mo53 2.96", "N76": "C77 1.46, C75 1.47, Mo64 2.14, Mo52 2.36"}, "bader_charges_e": {"Mo52": 0.04, "Ti65": 1.68, "N76": -1.17, "sum over the atoms from the gas": -0.75}, "work_function_eV": 3.0, "dipole_e_Å": 1.13, "other_bonds_since_the_reactants": "Mo52–Ti65, Mo53–Ti65, Mo53–N94, Mo56–Ti65, Mo56–N67, Mo63–H81 and Mo64–N76 formed"}]}, "structures": {"about": "Positions in Å of the reacting groups and the atoms that hold them, with the vacuum along +z. The slab is periodic in its plane, so two bonded atoms may be printed a cell apart. The minima and saddles are r²SCAN+rVV10's.", "the path's start": "Mo52 4.55 2.55 12.78; Mo53 6.39 5.13 12.75; Mo55 8.18 -0.03 12.58; Mo56 7.24 2.59 12.75; Mo63 2.71 0.00 12.58; Mo64 1.80 2.57 12.56; Ti65 6.04 3.47 15.19; C66 7.68 0.79 15.23; N67 7.70 2.21 14.90; C68 8.96 2.71 15.44; H69 8.51 0.25 14.68; H70 7.94 0.60 16.27; H71 6.72 0.31 15.01; H72 9.01 2.56 16.53; H73 9.10 3.77 15.23; H74 9.82 2.16 15.01; C75 3.16 3.50 15.57; N76 4.18 2.62 14.99; C77 4.01 1.32 15.64; H78 3.27 3.54 16.67; H79 3.22 4.51 15.16; H80 2.15 3.13 15.33; H81 4.78 0.61 15.33; H82 3.04 0.88 15.36; H83 4.04 1.42 16.73; C84 6.34 2.14 17.92; N85 6.11 3.36 17.17; C86 5.88 4.43 18.11; H87 6.35 1.26 17.29; H88 5.55 1.99 18.67; H89 7.29 2.17 18.48; H90 5.66 5.37 17.61; H91 5.03 4.21 18.77; H92 6.75 4.59 18.76; C93 5.34 6.51 15.38; N94 6.34 5.52 14.99; C95 7.61 6.02 15.55; H96 4.32 6.20 15.14; H97 5.40 6.78 16.44; H98 5.53 7.49 14.86; H99 8.47 5.46 15.17; H100 7.76 7.07 15.27; H101 7.62 5.96 16.65", "the saddle": "Mo52 4.52 2.54 12.69; Mo53 6.37 5.11 12.75; Mo55 8.18 -0.03 12.58; Mo56 7.21 2.56 12.75; Mo63 2.71 -0.02 12.56; Mo64 1.88 2.60 12.69; Ti65 5.66 3.35 15.05; C66 7.21 0.76 15.26; N67 7.40 2.16 14.88; C68 8.59 2.60 15.61; H69 8.00 0.11 14.81; H70 7.34 0.62 16.35; H71 6.22 0.38 14.98; H72 8.39 2.67 16.69; H73 8.96 3.55 15.24; H74 9.40 1.86 15.46; C75 2.65 3.71 15.42; N76 3.20 2.61 14.60; C77 2.92 1.38 15.37; H78 3.13 3.75 16.40; H79 2.76 4.67 14.91; H80 1.57 3.57 15.58; H81 3.39 0.50 14.89; H82 1.84 1.21 15.45; H83 3.33 1.45 16.39; C84 5.36 1.67 17.68; N85 5.42 2.92 16.97; C86 5.36 3.99 17.95; H87 5.29 0.81 17.01; H88 4.48 1.63 18.35; H89 6.24 1.52 18.33; H90 5.40 4.97 17.49; H91 4.42 3.94 18.54; H92 6.19 3.92 18.67; C93 5.21 6.38 15.41; N94 6.18 5.38 14.99; C95 7.45 5.77 15.64; H96 4.19 6.12 15.12; H97 5.24 6.56 16.50; H98 5.44 7.37 14.96; H99 8.30 5.23 15.22; H100 7.63 6.84 15.47; H101 7.42 5.59 16.72", "the path's end": "Mo52 4.52 2.54 12.80; Mo53 6.38 5.14 12.74; Mo55 8.19 -0.03 12.58; Mo56 7.25 2.57 12.71; Mo63 2.73 -0.02 12.57; Mo64 1.81 2.60 12.65; Ti65 6.01 3.37 15.09; C66 7.60 0.83 15.30; N67 7.70 2.21 14.85; C68 8.93 2.74 15.44; H69 8.41 0.21 14.84; H70 7.75 0.73 16.38; H71 6.63 0.39 15.04; H72 8.93 2.64 16.53; H73 9.11 3.77 15.16; H74 9.80 2.15 15.07; C75 2.51 3.45 15.45; N76 2.87 2.40 14.49; C77 2.70 1.14 15.20; H78 3.20 3.44 16.32; H79 2.54 4.44 14.98; H80 1.49 3.30 15.82; H81 3.14 0.27 14.67; H82 1.64 0.94 15.41; H83 3.24 1.14 16.15; C84 5.29 1.38 17.43; N85 5.53 2.69 16.85; C86 5.60 3.67 17.92; H87 5.22 0.61 16.67; H88 4.35 1.37 18.01; H89 6.09 1.10 18.13; H90 5.90 4.65 17.55; H91 4.63 3.79 18.43; H92 6.33 3.37 18.69; C93 5.18 6.17 15.55; N94 6.31 5.40 15.01; C95 7.52 5.99 15.60; H96 4.23 5.71 15.28; H97 5.24 6.27 16.64; H98 5.17 7.19 15.13; H99 8.43 5.56 15.18; H100 7.55 7.07 15.39; H101 7.54 5.86 16.70"}, "run_times": ["search for the step's paths with the learned potential PET-MAD and D3(BJ) (101 atoms): 3,679 s on 16 vCPUs (AMD EPYC).", "first guesses at the step's saddles with the learned potential PET-MAD and D3(BJ) (101 atoms): 498 s on 16 vCPUs (AMD EPYC).", "searches for saddles and their ends with a learned potential, and not DFT, 3 runs (101 atoms): 26 to 479 s each on one shared H100.", "turning groups about their bonds, with no energies: 4 s on 4 vCPUs (AMD EPYC).", "relaxations with a learned potential, and not DFT, 2 runs (101 atoms): 51 to 73 s each on one shared H100.", "checks of the proposed structures with the learned potential PET-MAD and D3(BJ), 2 runs (101 atoms): 20 to 105 s each on 8 vCPUs (Intel Xeon).", "r²SCAN+rVV10 relaxation in our DFT code, with the learned potential PET-MAD choosing the steps, 6 runs (64 to 101 atoms): 136 to 399 s each on 16 vCPUs (AMD EPYC, Intel Xeon).", "r²SCAN+rVV10 single point in our DFT code, with a search for lower electronic states, 9 runs (64 to 101 atoms): 494 to 1,136 s each on 16 vCPUs (AMD EPYC).", "r²SCAN+rVV10 relaxation of a molecule in our DFT code, with the learned potential PET-MAD choosing the steps (37 atoms): 38 s on 16 vCPUs (AMD EPYC).", "r²SCAN+rVV10 single point of a molecule in our DFT code, with a search for lower electronic states (37 atoms): 40 s on 16 vCPUs (AMD EPYC).", "r²SCAN+rVV10 search for saddles and their ends in our DFT code, with the learned potential PET-MAD choosing the steps (101 atoms): 5,940 s on 16 vCPUs (AMD EPYC).", "search for the lowest product with the learned potential PET-MAD and D3(BJ) (101 atoms): 461 s on 16 vCPUs (AMD EPYC).", "rev-vdW-DF2 single point in our DFT code, with a search for lower electronic states, 2 runs (64 to 101 atoms): 246 to 370 s each on 16 vCPUs (AMD EPYC).", "RPBE single point in our DFT code, with a search for lower electronic states, 2 runs (64 to 101 atoms): 235 to 433 s each on 16 vCPUs (AMD EPYC).", "rev-vdW-DF2 single point of a molecule in our DFT code, with a search for lower electronic states (37 atoms): 34 s on 16 vCPUs (AMD EPYC).", "RPBE single point of a molecule in our DFT code, with a search for lower electronic states (37 atoms): 15 s on 16 vCPUs (AMD EPYC).", "rev-vdW-DF2 single points on 3 structures in our DFT code, with a search for lower electronic states (101 atoms): 1,681 s on 16 vCPUs (AMD EPYC).", "RPBE single points on 3 structures in our DFT code, with a search for lower electronic states (101 atoms): 1,843 s on 16 vCPUs (AMD EPYC).", "r²SCAN+rVV10 force constants by finite differences in our DFT code, 5 runs (37 to 101 atoms): 239 to 4,109 s each on 16 vCPUs (AMD EPYC, Intel Xeon)."]}